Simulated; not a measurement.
{"stack_from_the_bottom_up": "Ru(0001) | 15 atomic planes of N-terminated TiN(111) | Ru(0001)", "subject": "The electrical resistance and the adhesion of a thin crystalline layer between two conductors, as at the floor of a via in a chip's wiring.", "series": ["Conductors on both sides of 15 atomic planes of N-terminated TiN(111) (what changes is the conductor, and with it the match of the lattices)", "Films of N-terminated TiN(111) between two crystals of Ru(0001) (what changes is the film's thickness)"], "method": {"structure": "Plane-wave PAW r²SCAN in our DFT code, at 0 K, with a smooth cutoff centred on 510 eV and no spin–orbit coupling. The slab has 195 atoms and 56 Å², with vacuum beyond it and a dipole correction. Its crystals share one plane lattice, at which each bulk was relaxed along the normal. Each lead's outer planes keep that bulk's spacing, and the upper ones move as one block. The rest was relaxed with 16 k-points in the plane and 0.2 eV of Gaussian smearing, without spin.", "search": "The learned potentials PET-MAD-XS and PET-MAD proposed forms, in 360 relaxations and short anneals. Those varied each crystal's translation and twin, and the number of each lead's atoms at its face (by whole formula units), which come from or go to its bulk. 2 of 2 independent searches ended within 0.01 J/m² of PET-MAD's lowest. r²SCAN relaxed 6 forms, and the lowest that kept both leads' crystals whole is given. The faces, their terminations and orientation, and the repeat were chosen, and not searched. The interfaces were kept sharp, so mixing and reaction weren't tried.", "resistance": "Landauer transmission at zero bias between two semi-infinite perfect crystals, from plane-wave PAW DFT in our DFT code, in r²SCAN, PBEsol and LAK (the meta-GGA of Lebeda, Aschebrock and Kümmel), all on one structure. The junction's potential comes from a slab of 294 atoms, with about 15 Å or more of each crystal, k-points that span 38 Å or more, a Gaussian smearing of 0.1 eV and no search for lower electronic states. Each crystal's potential comes from a bulk run of its own. The plane waves fade out smoothly around 510 eV in r²SCAN, 480 eV in PBEsol and 570 eV in LAK. The conductance per area, G, is averaged over the electrons' energies at 300 K, with the atoms at rest, and is summed over 100 inequivalent k-points in r²SCAN, on a fixed mesh of 14×14. With G₁ and G₂ the perfect crystals' ballistic conductances, the specific resistance is 1/G − (1/G₁ + 1/G₂)/2, a formula that takes the arriving electrons' directions to be randomised. 1 fΩ m² is 10⁻¹⁵ Ω m².", "adhesion": "The work of adhesion parts two materials. A bare lead is left with a perfect, pure face, for which any atoms come from or go to its bulk, and a film stays on its other side. The stack has the same layers from both ends, so only its upper side was parted. Each half keeps the stack's plane lattice, and was shaken and relaxed by r²SCAN, with no search for reconstructions. The energies are single points with 28 k-points and 0.15 eV of smearing, extrapolated to none, each with a search for lower electronic states, which tries other magnetic orders in r²SCAN only. PBEsol and RPBE use r²SCAN's structures, scaled evenly to their own mean volume of the two leads."}, "checks_and_errors": {"resistance": "This method missed its lab check. On sharp joins of 27 pairs of elemental metals, the main method differed from the resistances measured in cold, mostly sputtered multilayers by a factor of 1.8 on average, with 16 too high, and several off by over threefold. A magnet counted by a quarter of the sum of its two spins' resistances. Without the 4 pairs that mix most in those samples the mean factor was 1.6. Where two pairs' measurements differ by over 75%, it ordered them rightly 83% of the time. Through a layer of h-BN it was many orders of magnitude under the one measurement, whose transferred sheet may not have been in clean contact. We found no usable measurement for a conducting liner, a residue or a compound's join. As a second code, SIESTA with TBtrans repeated 88 of our smaller junctions in PBEsol, on the same structures and by the same formula. Of those, 53 had a liner or residue, and 81 were drawn at random. It gave no result on 2 more. It hadn't finished 2 more. Our DFT code's whole resistance differed from SIESTA's by a median 1.9%, and by at most 17%.", "adhesion": "Works of adhesion missed our lab check, on 12 similar pairs, nearly all with Cu. Clean cells at 0 K differed from the measurements, most of which were made hot, by 99% of their size on average (10 too high).", "our_tests_of_these_stacks": "In 12 stacks, longer leads with refined k-points moved the resistance by under 4%, but by 9% through graphene. In eight, denser k-points moved the work by under 1%. Relaxing 4 Å more of each lead moved the work by up to 3%, and the resistance by up to 4% in six joins and by 5, 9 and 21% through three crystalline films. In 11 such stacks drawn at random, a search of twice the effort from another seed found a form over 0.01 J/m² lower once, by 0.08 J/m². The match matters more: Mo(001) | TiN(001) | Mo(001) had about three times the resistance and twice the adhesion with Mo[100] along TiN[110], atom for atom, as with their cube axes aligned, at 8:9 cells.", "limits": "The film has no vacancies or grain boundaries, and its atoms are at rest, so it lacks a real film's own resistivity, and its resistance needn't rise with its thickness. A real liner is often amorphous, off its formula or oxidised. A small repeat has no widely spaced misfit dislocations, and fixes the crystals' orientation and strain."}, "layers_in_r²SCAN": {"lower Ru": {"crystal": "hcp", "surface_cells": 9, "principal_strains_in_the_plane_percent": [-0.8, -0.8], "strain_along_the_normal_percent": 0.4}, "TiN": {"crystal": "rock salt", "surface_cells": 7, "principal_strains_in_the_plane_percent": [1.6, 1.6], "height_from_its_lowest_atom_to_its_highest_A": 17.15, "mean_and_largest_distance_of_an_atom_from_its_crystal's_site_A": [0.05, 0.26], "least_angle_between_its_closest_rows_of_metal_atoms_and_those_of_the_crystal_below_deg": 19}, "upper Ru": {"crystal": "hcp", "surface_cells": 9, "principal_strains_in_the_plane_percent": [-0.8, -0.8], "strain_along_the_normal_percent": 0.4, "least_angle_between_its_closest_rows_of_metal_atoms_and_those_of_the_crystal_below_deg": 19}, "atoms_added_to_the_lower_and_the_upper_lead's_perfect_face": [0, 0]}, "resistance": {"by_method": {"r²SCAN": {"specific_resistance_fOhm_m2": 2.21, "conductance_per_fOhm_m2": 0.3576, "perfect_crystal's_ballistic_conductance_per_fOhm_m2": 1.71, "percent_of_channels_reflected": 79.1, "change_in_the_resistance_on_every_other_k_point_percent": -0.8}, "PBEsol": {"specific_resistance_fOhm_m2": 2.05, "conductance_per_fOhm_m2": 0.3793, "perfect_crystal's_ballistic_conductance_per_fOhm_m2": 1.7, "percent_of_channels_reflected": 77.7, "change_in_the_resistance_on_every_other_k_point_percent": -0.6}, "LAK": {"specific_resistance_fOhm_m2": 2.32, "conductance_per_fOhm_m2": 0.3443, "perfect_crystal's_ballistic_conductance_per_fOhm_m2": 1.72, "percent_of_channels_reflected": 80.0, "change_in_the_resistance_on_every_other_k_point_percent": -0.7}}, "range_across_methods_as_percent_of_their_mean": 12.5, "what_it_adds_to_a_via_of_10_by_10_nm_in_r²SCAN_ohm": 22.1}, "adhesion": {"TiN | upper Ru": {"work_of_adhesion_J_m2": {"r²SCAN": 2.58, "PBEsol": 3.19, "RPBE": 1.83}, "work_functions_of_the_parted_faces_in_r²SCAN_eV": {"lower half": 6.58, "upper half": 4.99}}}, "other_low_forms": [{"r²SCAN_energy_over_the_given_form_J_m2": 0.012, "r²SCAN_specific_resistance_fOhm_m2": 2.08}], "with_copper_for_comparison": {"Cu(111) | 15 atomic planes of N-terminated TiN(111) | Cu(111)": {"specific_resistance_fOhm_m2": {"r²SCAN": 2.87, "PBEsol": 2.48, "LAK": 3.1}, "work_of_adhesion_J_m2": {"r²SCAN": 1.85, "PBEsol": 2.17, "RPBE": 0.94}}}, "bonds_and_charges_in_r²SCAN": {"lower Ru | TiN": {"spacing_of_the_two_first_layers_A": 1.77, "their_ranges_of_heights_A": [0.13, 0.37], "pairs_of_the_two_materials": {"Ru-N": {"shortest_A": 2.0, "within_2.59_A": {"per_nm2": 21.4, "mean_A": 2.12}}, "Ru-Ti": {"shortest_A": 2.83, "within_3.48_A": {"per_nm2": 26.7, "mean_A": 3.12}}}, "atoms_at_the_interface": {"lower Ru": {"Ru": {"atoms": 9, "mean_bader_charge_e": 0.27}}, "TiN": {"N": {"atoms": 7, "mean_bader_charge_e": -1.46}}}}, "TiN | upper Ru": {"spacing_of_the_two_first_layers_A": 1.77, "their_ranges_of_heights_A": [0.36, 0.13], "pairs_of_the_two_materials": {"N-Ru": {"shortest_A": 2.0, "within_2.59_A": {"per_nm2": 21.4, "mean_A": 2.12}}, "Ti-Ru": {"shortest_A": 2.83, "within_3.48_A": {"per_nm2": 26.7, "mean_A": 3.12}}}, "atoms_at_the_interface": {"TiN": {"N": {"atoms": 7, "mean_bader_charge_e": -1.46}}, "upper Ru": {"Ru": {"atoms": 9, "mean_bader_charge_e": 0.27}}}}, "the leads' deeper relaxed planes": {"lower Ru": {"Ru": {"atoms": 18, "mean_bader_charge_e": 0.01}}, "upper Ru": {"Ru": {"atoms": 18, "mean_bader_charge_e": 0.01}}}, "net_bader_charge_e_per_nm2": {"lower Ru": 4.6, "TiN": -9.1, "upper Ru": 4.6}}, "structure": {"about": "The relaxed slab. Its first 18 atoms and its next 18 are perfect crystal, which the lower and the upper lead continue.", "cell_A": [[8.0479, 0.0, 0.0], [-4.024, 6.9697, 0.0], [0.0, 0.0, 51.0]], "atoms_A": [["Ru", 0.0, 0.0, 8.64], ["Ru", -1.341, 2.323, 8.64], ["Ru", -2.683, 4.646, 8.64], ["Ru", 2.683, 0.0, 8.64], ["Ru", 1.341, 2.323, 8.64], ["Ru", 0.0, 4.646, 8.64], ["Ru", 5.365, 0.0, 8.64], ["Ru", 4.024, 2.323, 8.64], ["Ru", 2.683, 4.646, 8.64], ["Ru", -2.683, 6.195, 6.5], ["Ru", 0.0, 1.549, 6.5], ["Ru", -1.341, 3.872, 6.5], ["Ru", 0.0, 6.195, 6.5], ["Ru", 2.683, 1.549, 6.5], ["Ru", 1.341, 3.872, 6.5], ["Ru", 2.683, 6.195, 6.5], ["Ru", 5.365, 1.549, 6.5], ["Ru", 4.024, 3.872, 6.5], ["Ru", -0.193, 5.638, 41.614], ["Ru", 2.49, 0.991, 41.614], ["Ru", 1.149, 3.315, 41.614], ["Ru", 2.49, 5.638, 41.614], ["Ru", 5.173, 0.991, 41.614], ["Ru", 3.831, 3.315, 41.614], ["Ru", -2.875, 5.638, 41.614], ["Ru", -0.193, 0.991, 41.614], ["Ru", -1.534, 3.315, 41.614], ["Ru", -1.534, 6.412, 43.754], ["Ru", 1.149, 1.766, 43.754], ["Ru", -0.193, 4.089, 43.754], ["Ru", 1.149, 6.412, 43.754], ["Ru", 3.831, 1.766, 43.754], ["Ru", 2.49, 4.089, 43.754], ["Ru", 3.831, 6.412, 43.754], ["Ru", 6.514, 1.766, 43.754], ["Ru", 5.173, 4.089, 43.754], ["Ru", -2.659, 6.238, 14.992], ["Ru", -0.048, 1.55, 14.992], ["Ru", -1.351, 3.934, 14.977], ["Ru", 0.06, 6.174, 14.976], ["Ru", 2.667, 1.505, 15.108], ["Ru", 1.294, 3.83, 14.977], ["Ru", 2.707, 6.154, 14.992], ["Ru", 5.411, 1.553, 15.107], ["Ru", 4.0, 3.91, 15.108], ["Ru", 0.0, 0.001, 12.924], ["Ru", -1.344, 2.327, 12.933], ["Ru", 5.341, 4.632, 12.932], ["Ru", 2.687, 0.003, 12.933], ["Ru", 1.368, 2.31, 12.932], ["Ru", 0.001, 4.648, 12.895], ["Ru", 5.365, 0.029, 12.932], ["Ru", 4.024, 2.324, 12.927], ["Ru", 2.683, 4.644, 12.934], ["Ru", -2.681, 6.197, 10.785], ["Ru", 0.0, 1.552, 10.785], ["Ru", -1.34, 3.877, 10.767], ["Ru", 0.003, 6.196, 10.767], ["Ru", 2.689, 1.548, 10.777], ["Ru", 1.339, 3.873, 10.767], ["Ru", 2.683, 6.197, 10.784], ["Ru", 5.364, 1.558, 10.777], ["Ru", 4.019, 3.87, 10.777], ["N", 0.54, 6.315, 16.916], ["N", 1.777, 0.363, 16.76], ["N", 6.844, 1.343, 16.758], ["N", 4.027, 2.319, 16.552], ["N", 1.19, 3.336, 16.915], ["N", -1.715, 4.263, 16.917], ["N", 3.461, 5.244, 16.759], ["Ti", 1.714, 4.996, 17.779], ["Ti", -1.161, 5.941, 17.776], ["Ti", -4.019, 6.962, 17.623], ["Ti", 5.182, 0.976, 17.871], ["Ti", 2.291, 1.987, 17.872], ["Ti", -0.54, 2.978, 17.778], ["Ti", 4.612, 3.984, 17.871], ["N", 2.315, 6.633, 19.077], ["N", 3.458, 0.666, 19.107], ["N", 0.577, 1.64, 19.077], ["N", 5.742, 2.643, 19.108], ["N", 2.888, 3.633, 19.107], ["N", 0.005, 4.638, 19.129], ["N", -2.878, 5.642, 19.076], ["Ti", 3.439, 5.31, 20.272], ["Ti", 0.554, 6.306, 20.311], ["Ti", 1.729, 0.303, 20.271], ["Ti", 6.921, 1.327, 20.274], ["Ti", 4.028, 2.314, 20.332], ["Ti", 1.178, 3.326, 20.311], ["Ti", -1.716, 4.277, 20.309], ["N", -4.018, 6.96, 21.497], ["N", 5.189, 0.983, 21.501], ["N", 2.298, 1.973, 21.504], ["N", -0.565, 2.974, 21.504], ["N", 4.601, 3.983, 21.504], ["N", 1.73, 4.974, 21.504], ["N", -1.149, 5.961, 21.504], ["Ti", -2.861, 5.632, 22.702], ["Ti", 2.3, 6.621, 22.703], ["Ti", 3.451, 0.66, 22.709], ["Ti", 0.578, 1.655, 22.702], ["Ti", 5.749, 2.632, 22.709], ["Ti", 2.888, 3.643, 22.709], ["Ti", 0.005, 4.633, 22.701], ["N", 1.726, 0.321, 23.919], ["N", 6.906, 1.314, 23.92], ["N", 4.03, 2.313, 23.928], ["N", 1.157, 3.309, 23.919], ["N", -1.717, 4.304, 23.92], ["N", 3.459, 5.3, 23.919], ["N", 0.579, 6.294, 23.921], ["Ti", -1.139, 5.967, 25.13], ["Ti", -4.022, 6.957, 25.126], ["Ti", 5.186, 0.985, 25.128], ["Ti", 2.303, 1.974, 25.123], ["Ti", -0.568, 2.977, 25.127], ["Ti", 4.606, 3.971, 25.127], ["Ti", 1.731, 4.964, 25.127], ["N", 3.461, 0.652, 26.335], ["N", 0.584, 1.649, 26.333], ["N", 5.752, 2.642, 26.335], ["N", 2.88, 3.638, 26.334], ["N", 0.006, 4.633, 26.335], ["N", -2.867, 5.63, 26.326], ["N", 2.305, 6.628, 26.334], ["Ti", 0.586, 6.287, 27.552], ["Ti", 1.736, 0.312, 27.545], ["Ti", 6.911, 1.321, 27.55], ["Ti", 4.024, 2.31, 27.552], ["Ti", 1.159, 3.309, 27.553], ["Ti", -1.724, 4.299, 27.544], ["Ti", 3.462, 5.309, 27.544], ["N", 5.181, 0.983, 28.757], ["N", 2.311, 1.982, 28.75], ["N", -0.567, 2.969, 28.75], ["N", 4.61, 3.96, 28.75], ["N", 1.728, 4.968, 28.75], ["N", -1.136, 5.97, 28.75], ["N", 4.021, 6.96, 28.753], ["Ti", 2.29, 6.616, 29.98], ["Ti", 3.458, 0.67, 29.983], ["Ti", 0.608, 1.638, 29.942], ["Ti", 5.771, 2.633, 29.981], ["Ti", 2.879, 3.666, 29.945], ["Ti", -0.016, 4.618, 29.943], ["Ti", -2.865, 5.629, 29.922], ["N", 6.894, 1.312, 31.176], ["N", 4.04, 2.303, 31.177], ["N", 1.157, 3.306, 31.125], ["N", -1.726, 4.311, 31.147], ["N", 3.468, 5.301, 31.146], ["N", 0.585, 6.305, 31.177], ["N", 1.728, 0.309, 31.147], ["Ti", 0.003, -0.001, 32.383], ["Ti", 5.18, 0.984, 32.631], ["Ti", 2.321, 2.005, 32.478], ["Ti", -0.554, 2.949, 32.475], ["Ti", 4.596, 3.962, 32.382], ["Ti", 1.701, 4.967, 32.476], ["Ti", -1.131, 5.958, 32.384], ["N", 0.621, 1.63, 33.337], ["N", 5.746, 2.703, 33.495], ["N", 2.876, 3.683, 33.339], ["N", -0.029, 4.609, 33.337], ["N", -2.87, 5.632, 33.701], ["N", 2.362, 6.603, 33.496], ["N", 3.408, 0.614, 33.495], ["Ru", -1.516, 6.45, 35.147], ["Ru", 1.092, 1.782, 35.278], ["Ru", -0.142, 4.127, 35.278], ["Ru", 1.2, 6.407, 35.262], ["Ru", 3.81, 1.719, 35.262], ["Ru", 2.503, 4.022, 35.277], ["Ru", 3.789, 6.404, 35.147], ["Ru", 6.492, 1.803, 35.262], ["Ru", 5.201, 4.047, 35.147], ["Ru", -0.217, 5.648, 37.322], ["Ru", 2.487, 0.986, 37.321], ["Ru", 1.15, 3.311, 37.359], ["Ru", 2.495, 5.632, 37.321], ["Ru", 5.174, 0.987, 37.33], ["Ru", 3.857, 3.326, 37.322], ["Ru", -2.873, 5.634, 37.327], ["Ru", -0.19, 0.959, 37.322], ["Ru", -1.532, 3.314, 37.321], ["Ru", -1.54, 6.411, 39.478], ["Ru", 1.147, 1.764, 39.487], ["Ru", -0.19, 4.087, 39.487], ["Ru", 1.15, 6.407, 39.47], ["Ru", 3.831, 1.762, 39.47], ["Ru", 2.49, 4.082, 39.487], ["Ru", 3.833, 6.402, 39.478], ["Ru", 6.515, 1.763, 39.471], ["Ru", 5.179, 4.089, 39.478]]}, "run_times": ["r²SCAN relaxation of a bulk crystal, in our DFT code, 2 runs (2 atoms): 5 to 8 s each on 8 vCPUs (AMD EPYC).", "r²SCAN relaxation of the bulk crystals on their common plane lattice, in our DFT code (2 atoms): 35 s on 8 vCPUs (AMD EPYC).", "search for the stack's forms with the learned potentials PET-MAD-XS and PET-MAD, 2 runs (195 atoms): 1,078 to 1,106 s each on 16 vCPUs (AMD EPYC).", "r²SCAN relaxation of the stack, in our DFT code, 6 runs (194 to 195 atoms): 36 to 50 s each on one H200.", "r²SCAN single point of a strained bulk crystal, in our DFT code (2 atoms): 17 s on 8 vCPUs (AMD EPYC).", "r²SCAN single point, in our DFT code, 4 runs (45 to 195 atoms): 30 to 118 s each on one H200.", "r²SCAN relaxation of one of the parted halves, in our DFT code, 2 runs (45 to 150 atoms): 15 to 31 s each on one H200.", "PBEsol relaxation of a bulk crystal, in our DFT code (2 atoms): 10 s on 8 vCPUs (AMD EPYC).", "PBEsol single point, in our DFT code, 3 runs (45 to 195 atoms): 18 to 57 s each on one H200.", "RPBE relaxation of a bulk crystal, in our DFT code (2 atoms): 10 s on 8 vCPUs (AMD EPYC).", "RPBE single point, in our DFT code, 3 runs (45 to 195 atoms): 19 to 62 s each on one H200.", "r²SCAN transmission in our DFT code, 2 runs (294 atoms): 147 to 153 s each on one H200.", "PBEsol transmission in our DFT code (294 atoms): 143 s on one H200.", "LAK transmission in our DFT code (294 atoms): 175 s on one H200."]}